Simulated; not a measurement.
{"formula": "Co3Ge", "space_group": "Cmcm", "property": "relaxed structure and formation energy", "method": {"name": "r²SCAN", "program": "dft", "known_error": "On magnetic metals in our tests, it missed measured formation enthalpies by 0.08 eV per atom and volumes by 2% on average. Its competing phases and elements may have used one too. Put on one zero, their energies agreed within 0.13 meV per atom in nine of ten, but about one magnetic run in fifty ended in another state."}, "notes": ["A learned potential took the relaxation's first steps, and DFT finished it. No distortion of lower symmetry was looked for, except any that an order of spins or orbitals brings, so the crystal may be unstable against one.", "The hull is built from a list of measured and predicted phases of these elements, in the same method. Most of those were relaxed by a learned potential and then loosely by DFT, which in a few left the potential's cell as it was.", "In our tests the cohesive energies of 22 transition metals missed by 0.4 eV per atom on average, and a compound carries its elements' errors in proportion.", "The states at the Fermi level are averaged over about 0.1 eV.", "A label such as Co1 counts that element's sites, in the structure's order.", "The formation energy is relative to ferromagnetic fcc Co (lower in r²SCAN than its usual form) and diamond Ge.", "r²SCAN puts the magnetic metals Cr, Fe and Co too low in energy beside many of their compounds, so one that has been made can seem unstable, most of all where that element is among its competing phases. In our tests, the formation energies of CoSb, Co₂P, Zr₂Co, HfCo₂, FeGe, FeSi and Cr₃Si lay about 0.1 to 0.2 eV per atom above measured ones, but those of Pt's alloys with Cr or Fe (CrPt₃, FePt, FePt₃ and Fe₃Pt) lay about as far below.", "r²SCAN can give a metal moments that are too large, or that the real one lacks, and can choose the wrong order."], "structure": {"cell": {"a": 6.019, "b": 7.812, "c": 3.842}, "sites": [["Co", "4c", 0, 0.1068, 0.25], ["Co", "8g", 0.2311, 0.3816, 0.25], ["Ge", "4c", 0, 0.6532, 0.25]], "relaxed_in": "r²SCAN", "before_relaxation": {"source": "a calculated one from the Open Quantum Materials Database", "space_group": "Cmcm", "cell": {"a": 6.437, "b": 7.561, "c": 3.755}, "sites": [["Co", "4c", 0, 0.0999, 0.25], ["Co", "8g", 0.2238, 0.3841, 0.25], ["Ge", "4c", 0, 0.6678, 0.25]]}}, "values": {"formation_energy_eV_per_atom": 0.007, "energy_above_hull_meV_per_atom": 60, "cohesive_energy_eV_per_atom": 4.51, "band_gap_eV": 0.0, "states_at_fermi_level_per_eV_per_atom": 0.55, "unenhanced_sommerfeld_coefficient_mJ_per_K2_per_mol_of_atoms": 1.31, "density_g_per_cm3": 9.17, "volume_Å3_per_atom": 11.29, "magnetic_order": "ferromagnetic", "kind_of_order_is_decided_in_this_method": true, "net_moment_μB_per_formula_unit": 4.2, "dimensions_of_bonding": 3, "is_polar": false, "nearest_neighbours_Å": {"Co–Co": 2.39, "Co–Ge": 2.39}, "neighbours": {"Co1": "10 Co at 2.39 to 2.56 Å and 2 Ge at 2.68 Å", "Co2": "4 Ge (2 at 2.39, 1 at 2.41 and 1 at 2.54 Å) and 9 Co at 2.39 to 2.82 Å", "Ge": "10 Co at 2.39 to 2.68 Å"}, "shortest_distances_of_other_pairs_Å": {"Ge–Ge": 3.07}, "lowest_mixture_of_other_formulas": [{"formula": "CoGe", "space_group": "Pnma", "share_of_atoms": 0.5, "formation_energy_eV_per_atom": -0.104, "structure_is_by_analogy": true}, {"formula": "Co", "share_of_atoms": 0.5}], "energy_above_that_mixture_meV_per_atom": 60}, "notes_on_the_results": {"notes": ["Another structure of this formula, one built by analogy with a form of Fe₃Ge, in space group Fm-3m, lies 25 meV per atom below the crystal. That structure has a formation energy of −0.018 eV per atom and 11.4 Å³ per atom, and is listed with 4 atoms in its primitive cell. On its own mesh of k-points, that structure's gap is zero in r²SCAN.", "The relaxed crystal is itself among the listed phases, one from OQMD."]}, "run_times": {"relaxation_and_ground_state": ["The learned potential PET-OMat, first guess at the structure, which DFT may not use (8 atoms): 7 s on 4 vCPUs (Intel Xeon).", "r²SCAN single point, 6 runs (8 atoms): from 9 s (90 k-points, spin-polarised) to 34 s (490 k-points, spin-polarised, light settings) on 4 vCPUs (AMD EPYC), summing to 99 s.", "r²SCAN single point, 12 runs (spin-polarised): from 9 s (16 atoms, 256 k-points, light settings) to 36 s (16 atoms, 504 k-points) on 16 vCPUs (AMD EPYC), summing to 3.5 min.", "r²SCAN relaxation, 4 runs (spin-polarised): from 18 s (16 atoms, 224 k-points, 8 steps) to 68 s (16 atoms, 210 k-points, 13 steps) on 16 vCPUs (AMD EPYC), summing to 2.6 min.", "r²SCAN single point, with its SCF unconverged (8 atoms, 490 k-points, spin-polarised, light settings): 2.7 min on 4 vCPUs (AMD EPYC).", "r²SCAN single point, 2 runs (8 atoms, 490 k-points, spin-polarised, light settings): 74 s to 1.7 min each on 16 vCPUs (AMD EPYC).", "r²SCAN single point (8 atoms, 490 k-points, spin-polarised, light settings): 98 s on 4 vCPUs (AMD EPYC).", "r²SCAN single point with band energies (8 atoms, 1,000 k-points, bands at 382 k-points, spin-polarised): 23 s on 16 vCPUs (AMD EPYC).", "Together these used 2.9 vCPU-hours."]}}